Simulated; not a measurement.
{"formula": "LaMgCuP2", "space_group": "P3m1", "property": "electronic permittivity and Born charges", "method": {"name": "HSE06 perturbation theory, with the ions held, on the structure from r²SCAN", "program": "dft", "known_error": "In our tests of HSE06 on 19 crystals without moments, the electronic permittivity was typically 2% from the measured one, and at worst 35% too low."}, "notes": ["The indices and the reflectance, at normal incidence, hold well below the gap and above the vibrations, and the polarisability is by Clausius and Mossotti's relation. A single permittivity is a mean over directions, and the single index and the reflectance follow from the mean electronic permittivity. The principal indices are listed lowest first, and the birefringence is their spread.", "Tensors have x along a and y in the plane of a and b, and a Born tensor is that of the atom at its site's listed position, with a row for each direction of the field. An element's sites are numbered in the structure's order.", "The structure's stability wasn't tested in HSE06."], "caution": "Some of these results are doubtful; see the notes after them.", "structure": {"cell": {"a": 4.147, "c": 6.924}, "sites": [["La", "1a", 0, 0, 0], ["Mg", "1b", "1/3", "2/3", 0.4027], ["Cu", "1c", "2/3", "1/3", 0.6588], ["P", "1b", "1/3", "2/3", 0.7597], ["P", "1c", "2/3", "1/3", 0.2787]], "relaxed_in": "r²SCAN", "starting_structure": "a guess, made by putting other elements into another crystal's structure, and relaxing or resizing it with learned potentials"}, "values": {"electronic_permittivity": 10.9, "refractive_index": 3.3, "principal_refractive_indices": [3.287, 3.287, 3.337], "birefringence": 0.05, "reflectance_below_the_gap": 0.287, "electronic_polarisability_Å3_per_formula_unit": 18.9, "electronic_permittivity_tensor": [[10.8, 0, 0], [0, 10.8, 0], [0, 0, 11.1]], "born_charges_e": [{"site": "La", "mean": 3.92, "tensor": [[4.03, 0, 0], [0, 4.03, 0], [0, 0, 3.68]]}, {"site": "Mg", "mean": 2.03, "tensor": [[1.85, 0, 0], [0, 1.85, 0], [0, 0, 2.4]]}, {"site": "Cu", "mean": 0.48, "tensor": [[0.38, 0, 0], [0, 0.38, 0], [0, 0, 0.7]]}, {"site": "P1", "mean": -3.01, "tensor": [[-2.96, 0, 0], [0, -2.96, 0], [0, 0, -3.09]]}, {"site": "P2", "mean": -3.42, "tensor": [[-3.29, 0, 0], [0, -3.29, 0], [0, 0, -3.68]]}]}, "ground_state": {"method": "r²SCAN", "program": "dft", "energy_above_hull_meV_per_atom": 0, "magnetic_order": "none"}, "notes_on_the_results": {"notes": ["Those differ slightly, which adds to the error of any difference between the runs, and can by itself fail a check.", "The field's first k-mesh was too coarse, so HSE06's response is from a finer one.", "Where the gap without exact exchange is narrow or closed, as it is here, HSE06's electronic permittivity can be far off.", "The remaining notes are on the crystal's structure and ground state.", "At its size, the gap in r²SCAN is typically 20 to 40% too narrow, by our tests, and can be under half the real one."]}, "run_times": {"this_property": ["HSE06 single point (5 atoms, 108 k-points): 13 s on 16 vCPUs (AMD EPYC).", "HSE06 DFPT permittivity and Born charges with their ground state (5 atoms, 108 k-points): 4.2 min on 16 vCPUs (AMD EPYC).", "r²SCAN DFPT permittivity and Born charges with their ground state (5 atoms, 108 k-points): 53 s on 4 vCPUs (AMD EPYC).", "r²SCAN DFPT permittivity and Born charges with their ground state (5 atoms, 288 k-points, further k-points of its own for the field's response): 13 s on 16 vCPUs (AMD EPYC).", "HSE06 DFPT permittivity and Born charges with their ground state (5 atoms, 375 k-points, further k-points of its own for the field's response): 78 s on 32 vCPUs (AMD EPYC).", "Together these used 2.0 vCPU-hours."]}}